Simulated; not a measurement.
{"material": "amorphous Ta₀.₉La₀.₁O₂.₄ on monolayer MoS₂", "family": "amorphous insulators on monolayer channels", "design": {"channel": "MoS2", "host": "Ta", "guest": "La", "share": 0.1, "nitrogen": 0}, "what": "one cell of amorphous Ta₀.₉La₀.₁O₂.₄", "formula": "La3Ta27O72", "method": "Quenched from the melt with the learned potential PET-MAD, which also gave the vibrations, and relaxed with its cell in r²SCAN (our DFT code). The gap with vibrations is from one snapshot, so its difference from the gap at rest is noisy. A gap is at Γ. It passes over one filled level for every 20 anions, and up to as many empty ones that are spread over fewer than ten atoms. The optical permittivity is from r²SCAN in VASP.", "check_against_measurements": {"summary": "This method failed its check, against 20 barriers for holes by photoemission on MoS₂ and WS₂ of one or more layers. A change of insulator was 1.31 eV off (root mean square), where 0.5 was allowed and predicting no change gives 1.28. The values were 1.0 eV off, and the worst, one each of TiO₂ and ZnO, 2.5 eV. Three changes of channel on silica were 0.95 eV off, against 0.57. Six conduction edges by internal photoemission were from 0.4 eV too low to 1.4 eV too high. These figures are from before hydrogen was tethered to the anions in the melt. The channel's gap, which the barrier for electrons subtracts, is unchecked, as are the density, the permittivity and the bonds.", "properties": {}}, "caveats": ["By our own rule, a cell is partly crystallised if its cations' strongest Bragg peak is over half a perfect crystal's. Glassy ones have 0.15 to 0.4 of it, and some lie between.", "The hybrid's gaps of these glasses can miss those of real films by about 2 eV either way. Silica's is 9.9 eV against a measured 8.9 (Afanas'ev and Stesmans, 2000)."], "quench_ps": 14.1, "partly_crystallised": false, "density_g_cm3": 7.321, "optical_permittivity_zz": 4.25, "gap_ev": {"r2scan": 3.981, "hse06": 5.044, "dielectric_dependent_pbe0": 5.675, "dielectric_dependent_pbe0_with_vibrations": 5.426}, "cations": {"La": {"anions_around": 7.0, "median_bond_angstrom": 2.519}, "Ta": {"anions_around": 5.741, "median_bond_angstrom": 1.966}}, "largest_force_left_ev_angstrom": 0.039, "structure_from_learned_potential": {"lattice_angstrom": [[11.372, 0.0, 0.0], [0.0, 11.372, 0.0], [0.0, 0.0, 11.372]], "sites_fractional": [["La", 0.6167, 0.1302, 0.0107], ["Ta", 0.0437, 0.3997, 0.1081], ["O", 0.3922, 0.2292, 0.9813], ["O", 0.4866, 0.274, 0.7535], ["Ta", 0.8253, 0.0348, 0.7746], ["O", 0.3435, 0.6869, 0.6751], ["O", 0.1986, 0.0995, 0.7871], ["Ta", 0.9276, 0.1048, 0.0722], ["O", 0.8485, 0.9496, 0.6269], ["O", 0.48, 0.4339, 0.3738], ["La", 0.4128, 0.9542, 0.3876], ["O", 0.6296, 0.1729, 0.5574], ["O", 0.6323, 0.916, 0.1711], ["O", 0.7746, 0.8951, 0.8549], ["Ta", 0.0854, 0.4162, 0.786], ["Ta", 0.816, 0.6137, 0.6948], ["O", 0.2844, 0.5048, 0.4508], ["O", 0.4753, 0.7517, 0.0647], ["O", 0.2913, 0.0663, 0.5435], ["O", 0.9523, 0.2544, 0.1306], ["Ta", 0.7958, 0.9411, 0.2247], ["O", 0.5083, 0.7823, 0.8076], ["O", 0.7601, 0.5617, 0.8458], ["O", 0.181, 0.2914, 0.0971], ["O", 0.9557, 0.024, 0.2285], ["O", 0.4965, 0.7702, 0.3153], ["O", 0.497, 0.6259, 0.5153], ["O", 0.0776, 0.4257, 0.2723], ["Ta", 0.3829, 0.353, 0.8727], ["O", 0.5148, 0.976, 0.9552], ["Ta", 0.6908, 0.1605, 0.404], ["Ta", 0.8847, 0.3349, 0.6044], ["O", 0.0171, 0.4271, 0.4948], ["Ta", 0.1784, 0.396, 0.4047], ["Ta", 0.939, 0.5698, 0.4394], ["O", 0.2934, 0.8824, 0.8006], ["O", 0.5851, 0.5859, 0.2646], ["O", 0.8217, 0.5075, 0.5499], ["O", 0.7747, 0.7763, 0.2569], ["Ta", 0.2179, 0.7265, 0.7683], ["Ta", 0.9795, 0.8588, 0.5756], ["O", 0.9225, 0.6879, 0.995], ["O", 0.4973, 0.8721, 0.5614], ["O", 0.9086, 0.7355, 0.7603], ["Ta", 0.4243, 0.6038, 0.3693], ["O", 0.294, 0.7163, 0.3815], ["O", 0.222, 0.7387, 0.1605], ["O", 0.0988, 0.8183, 0.899], ["O", 0.839, 0.1211, 0.9336], ["O", 0.7106, 0.6632, 0.0832], ["Ta", 0.2824, 0.6079, 0.0715], ["O", 0.8341, 0.1921, 0.6996], ["Ta", 0.87, 0.6492, 0.152], ["Ta", 0.4197, 0.8508, 0.9315], ["O", 0.0578, 0.0386, 0.5736], ["O", 0.1151, 0.8027, 0.6538], ["Ta", 0.582, 0.4091, 0.251], ["O", 0.3655, 0.5562, 0.2044], ["O", 0.7622, 0.0977, 0.1493], ["Ta", 0.1679, 0.9772, 0.9006], ["O", 0.2809, 0.3165, 0.3014], ["O", 0.6821, 0.3027, 0.8888], ["O", 0.6577, 0.0875, 0.793], ["O", 0.6742, 0.6868, 0.659], ["O", 0.6934, 0.3077, 0.3171], ["O", 0.5158, 0.473, 0.8623], ["O", 0.7733, 0.0155, 0.375], ["Ta", 0.6614, 0.4589, 0.9292], ["O", 0.1352, 0.5396, 0.0702], ["Ta", 0.3256, 0.241, 0.1576], ["O", 0.9022, 0.4901, 0.1044], ["O", 0.1641, 0.2503, 0.4907], ["O", 0.8508, 0.5604, 0.3065], ["O", 0.8506, 0.2456, 0.4741], ["O", 0.043, 0.2844, 0.6799], ["O", 0.0178, 0.8716, 0.4192], ["O", 0.9821, 0.9788, 0.8221], ["O", 0.9008, 0.7068, 0.5432], ["O", 0.0845, 0.6406, 0.4116], ["O", 0.2879, 0.9479, 0.0057], ["Ta", 0.598, 0.7464, 0.1807], ["Ta", 0.5093, 0.7376, 0.643], ["La", 0.1008, 0.0759, 0.3523], ["O", 0.3326, 0.4625, 0.9835], ["O", 0.145, 0.5738, 0.7834], ["O", 0.4903, 0.2917, 0.175], ["O", 0.6452, 0.44, 0.0894], ["O", 0.2481, 0.3503, 0.776], ["O", 0.2113, 0.9197, 0.3249], ["O", 0.3023, 0.6968, 0.9247], ["Ta", 0.1741, 0.1379, 0.6251], ["Ta", 0.9206, 0.8273, 0.9112], ["O", 0.0809, 0.064, 0.0172], ["O", 0.9388, 0.4764, 0.7252], ["Ta", 0.1489, 0.7653, 0.3081], ["O", 0.8787, 0.9114, 0.0608], ["Ta", 0.6417, 0.2353, 0.7127], ["O", 0.0374, 0.3731, 0.9302], ["O", 0.5534, 0.1043, 0.3457], ["O", 0.7238, 0.3725, 0.6683], ["O", 0.309, 0.0974, 0.2211], ["O", 0.0003, 0.7318, 0.2167]]}, "structure_after_r2scan": {"lattice_angstrom": [[11.308, -0.093, -0.108], [-0.093, 11.246, -0.398], [-0.108, -0.398, 11.529]], "sites_fractional": [["La", 0.6221, 0.1527, 0.0116], ["Ta", 0.0422, 0.3984, 0.1047], ["O", 0.3866, 0.2417, 0.9756], ["O", 0.4902, 0.3012, 0.7465], ["Ta", 0.8257, 0.0445, 0.7754], ["O", 0.3429, 0.6836, 0.6675], ["O", 0.1947, 0.0931, 0.7843], ["Ta", 0.9352, 0.1013, 0.0694], ["O", 0.8623, 0.966, 0.6242], ["O", 0.4639, 0.421, 0.3637], ["La", 0.4302, 0.9498, 0.423], ["O", 0.6381, 0.1751, 0.5682], ["O", 0.6295, 0.9087, 0.1701], ["O", 0.773, 0.8973, 0.8382], ["Ta", 0.1043, 0.413, 0.7977], ["Ta", 0.7989, 0.5758, 0.7161], ["O", 0.2855, 0.5093, 0.4433], ["O", 0.471, 0.7551, 0.062], ["O", 0.3217, 0.0898, 0.5613], ["O", 0.9554, 0.2552, 0.1385], ["Ta", 0.796, 0.9502, 0.2157], ["O", 0.5051, 0.7824, 0.8138], ["O", 0.7461, 0.5409, 0.8628], ["O", 0.1888, 0.3113, 0.0888], ["O", 0.9603, 0.0305, 0.2253], ["O", 0.5048, 0.7624, 0.3116], ["O", 0.497, 0.6304, 0.5033], ["O", 0.0797, 0.4291, 0.2695], ["Ta", 0.3778, 0.3523, 0.8663], ["O", 0.5104, 0.9869, 0.9656], ["Ta", 0.6968, 0.1572, 0.4189], ["Ta", 0.8987, 0.3382, 0.6096], ["O", 0.0242, 0.4375, 0.4992], ["Ta", 0.1709, 0.4001, 0.4066], ["Ta", 0.9402, 0.5858, 0.4457], ["O", 0.2929, 0.8835, 0.7997], ["O", 0.5815, 0.5656, 0.2623], ["O", 0.8355, 0.5084, 0.5562], ["O", 0.7752, 0.7731, 0.2272], ["Ta", 0.2137, 0.7255, 0.7578], ["Ta", 0.9938, 0.8817, 0.5599], ["O", 0.893, 0.7011, 0.9994], ["O", 0.5182, 0.8696, 0.5833], ["O", 0.8946, 0.708, 0.7659], ["Ta", 0.427, 0.5927, 0.3607], ["O", 0.3012, 0.7109, 0.3696], ["O", 0.2263, 0.7496, 0.1571], ["O", 0.0904, 0.8126, 0.8856], ["O", 0.8379, 0.1279, 0.9377], ["O", 0.6845, 0.6205, 0.0783], ["Ta", 0.2693, 0.617, 0.0611], ["O", 0.8369, 0.205, 0.7113], ["Ta", 0.878, 0.6472, 0.1517], ["Ta", 0.4148, 0.857, 0.9377], ["O", 0.082, 0.0455, 0.5668], ["O", 0.111, 0.808, 0.6481], ["Ta", 0.5837, 0.3891, 0.2597], ["O", 0.3603, 0.5516, 0.1759], ["O", 0.7595, 0.0988, 0.1518], ["Ta", 0.1623, 0.9772, 0.8906], ["O", 0.2646, 0.2991, 0.3014], ["O", 0.6756, 0.318, 0.8904], ["O", 0.6584, 0.0973, 0.7897], ["O", 0.6621, 0.6557, 0.673], ["O", 0.6911, 0.3068, 0.3467], ["O", 0.4957, 0.4756, 0.9308], ["O", 0.7775, 0.0097, 0.3723], ["Ta", 0.6543, 0.4736, 0.9769], ["O", 0.1209, 0.5503, 0.0722], ["Ta", 0.3158, 0.2347, 0.1561], ["O", 0.8939, 0.485, 0.0956], ["O", 0.1701, 0.2564, 0.4927], ["O", 0.855, 0.5718, 0.3099], ["O", 0.8604, 0.2358, 0.4812], ["O", 0.0488, 0.2853, 0.6787], ["O", 0.0306, 0.8795, 0.4021], ["O", 0.9806, 0.9799, 0.8273], ["O", 0.9027, 0.7335, 0.526], ["O", 0.0886, 0.648, 0.4073], ["O", 0.2789, 0.9466, 0.0028], ["Ta", 0.5936, 0.7422, 0.1772], ["Ta", 0.5109, 0.7313, 0.6521], ["La", 0.1197, 0.0847, 0.3474], ["O", 0.2597, 0.4623, 0.9138], ["O", 0.1433, 0.5724, 0.7566], ["O", 0.4871, 0.2627, 0.1826], ["O", 0.6627, 0.3793, 0.1076], ["O", 0.2517, 0.314, 0.7448], ["O", 0.2358, 0.9231, 0.3463], ["O", 0.2947, 0.6984, 0.9155], ["Ta", 0.1963, 0.1593, 0.6323], ["Ta", 0.9118, 0.8241, 0.8978], ["O", 0.087, 0.0771, 0.0127], ["O", 0.9453, 0.4657, 0.7438], ["Ta", 0.1591, 0.7701, 0.3119], ["O", 0.8782, 0.9226, 0.0504], ["Ta", 0.65, 0.2521, 0.7264], ["O", 0.0381, 0.3638, 0.9299], ["O", 0.5561, 0.0943, 0.3591], ["O", 0.7343, 0.3878, 0.6742], ["O", 0.2707, 0.09, 0.1928], ["O", 0.0111, 0.7255, 0.2117]]}, "run_times": ["r²SCAN and HSE06 on the channel in our DFT code, 2 runs (3 to 12 atoms): 8 to 30 s each on 16 vCPUs (AMD EPYC, Intel Xeon).", "melt, quench and vibrations of the glass with PET-MAD, 6 runs (102 atoms): 1,970 to 2,643 s each on 4 vCPUs (AMD EPYC).", "r²SCAN relaxation of the glass in our DFT code, 6 runs (102 atoms): 142 to 890 s each on 16 vCPUs (AMD EPYC, Intel Xeon).", "levels of the glass in our DFT code, once with HSE06 and twice with dielectric-dependent PBE0, 6 runs (102 atoms): 246 to 553 s each on 16 vCPUs (AMD EPYC).", "melt and quench of the film with PET-MAD, 16 runs (114 atoms): 677 to 2,527 s each on 4 vCPUs (AMD EPYC, Intel Xeon).", "relaxation of the sheet on the film with PET-MAD and D3, 16 runs (150 atoms): 354 to 750 s each on 4 vCPUs (AMD EPYC).", "r²SCAN+rVV10 relaxation of the stack in our DFT code, 16 runs (150 atoms): 63 to 152 s each on 16 vCPUs (AMD EPYC, Intel Xeon)."]}